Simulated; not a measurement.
{"formula": "C22H32N6O6", "space_group": "P-1", "property": "electric field gradients and quadrupole couplings", "method": {"name": "r²SCAN+rVV10", "program": "dft", "known_error": "In our tests on 74 crystals, 83 quadrupole couplings of various elements lay typically 10% from the measured ones, and within 25% four times in five, though small ones can be far off."}, "notes": ["The gradients are for atoms at rest. Vzz is the tensor's principal value of largest size. A coupling is the size of eQVzz/h, for the isotope's tabulated quadrupole moment Q (Stone, IAEA, INDC(NDS)-0833, 2021). A site's number counts its element's sites in the structure's order.", "Our tests had no ²H, and no ¹⁴N in a molecule. Where water or a CH₃, NH₃ or NH₄ group turns, a measured coupling is an average, and can be far smaller.", "The remaining notes are on the crystal's structure and ground state.", "In a crystal of molecules, the gap in r²SCAN+rVV10 was typically 35 to 45% narrower than by G₀W₀ in our tests."], "caution": "Some of these results are doubtful; see the notes after them.", "values": {"sites": {"C1": {"Vzz_1e21_V_per_m2": 4.13, "asymmetry": 0.74}, "C2": {"Vzz_1e21_V_per_m2": 0.65, "asymmetry": 0.14}, "C3": {"Vzz_1e21_V_per_m2": 0.7, "asymmetry": 0.85}, "C4": {"Vzz_1e21_V_per_m2": 3.31, "asymmetry": 0.79}, "C5": {"Vzz_1e21_V_per_m2": 3.07, "asymmetry": 0.42}, "C6": {"Vzz_1e21_V_per_m2": 0.31, "asymmetry": 0.97}, "C7": {"Vzz_1e21_V_per_m2": 3.03, "asymmetry": 0.68}, "C8": {"Vzz_1e21_V_per_m2": -0.38, "asymmetry": 0.42}, "C9": {"Vzz_1e21_V_per_m2": 3.25, "asymmetry": 0.09}, "C10": {"Vzz_1e21_V_per_m2": 3.14, "asymmetry": 0.42}, "C11": {"Vzz_1e21_V_per_m2": 2.94, "asymmetry": 0.07}, "H1": {"Vzz_1e21_V_per_m2": 3.2, "asymmetry": 0.17, "isotope": "2H", "quadrupole_coupling_size_MHz": 0.221, "highest_NQR_line_MHz": 0.175}, "H2": {"Vzz_1e21_V_per_m2": 1.51, "asymmetry": 0.22, "isotope": "2H", "quadrupole_coupling_size_MHz": 0.104, "highest_NQR_line_MHz": 0.084}, "H3": {"Vzz_1e21_V_per_m2": 3.39, "asymmetry": 0.14, "isotope": "2H", "quadrupole_coupling_size_MHz": 0.234, "highest_NQR_line_MHz": 0.184}, "H4": {"Vzz_1e21_V_per_m2": 2.72, "asymmetry": 0.02, "isotope": "2H", "quadrupole_coupling_size_MHz": 0.188, "highest_NQR_line_MHz": 0.142}, "H5": {"Vzz_1e21_V_per_m2": 2.92, "asymmetry": 0.25, "isotope": "2H", "quadrupole_coupling_size_MHz": 0.202, "highest_NQR_line_MHz": 0.164}, "H6": {"Vzz_1e21_V_per_m2": 2.66, "asymmetry": 0.07, "isotope": "2H", "quadrupole_coupling_size_MHz": 0.184, "highest_NQR_line_MHz": 0.141}, "H7": {"Vzz_1e21_V_per_m2": 2.69, "asymmetry": 0.03, "isotope": "2H", "quadrupole_coupling_size_MHz": 0.186, "highest_NQR_line_MHz": 0.141}, "H8": {"Vzz_1e21_V_per_m2": 2.73, "asymmetry": 0.01, "isotope": "2H", "quadrupole_coupling_size_MHz": 0.189, "highest_NQR_line_MHz": 0.142}, "H9": {"Vzz_1e21_V_per_m2": 2.72, "asymmetry": 0.03, "isotope": "2H", "quadrupole_coupling_size_MHz": 0.188, "highest_NQR_line_MHz": 0.142}, "H10": {"Vzz_1e21_V_per_m2": 2.75, "asymmetry": 0.04, "isotope": "2H", "quadrupole_coupling_size_MHz": 0.19, "highest_NQR_line_MHz": 0.144}, "H11": {"Vzz_1e21_V_per_m2": 2.78, "asymmetry": 0.08, "isotope": "2H", "quadrupole_coupling_size_MHz": 0.192, "highest_NQR_line_MHz": 0.148}, "H12": {"Vzz_1e21_V_per_m2": 2.79, "asymmetry": 0.05, "isotope": "2H", "quadrupole_coupling_size_MHz": 0.193, "highest_NQR_line_MHz": 0.147}, "H13": {"Vzz_1e21_V_per_m2": 2.71, "asymmetry": 0.03, "isotope": "2H", "quadrupole_coupling_size_MHz": 0.187, "highest_NQR_line_MHz": 0.142}, "H14": {"Vzz_1e21_V_per_m2": 2.73, "asymmetry": 0.03, "isotope": "2H", "quadrupole_coupling_size_MHz": 0.189, "highest_NQR_line_MHz": 0.143}, "H15": {"Vzz_1e21_V_per_m2": 2.93, "asymmetry": 0.03, "isotope": "2H", "quadrupole_coupling_size_MHz": 0.202, "highest_NQR_line_MHz": 0.153}, "H16": {"Vzz_1e21_V_per_m2": 2.66, "asymmetry": 0.03, "isotope": "2H", "quadrupole_coupling_size_MHz": 0.184, "highest_NQR_line_MHz": 0.139}, "O1": {"Vzz_1e21_V_per_m2": 11.8, "asymmetry": 0.06, "isotope": "17O", "quadrupole_coupling_size_MHz": 7.32, "highest_NQR_line_MHz": 2.19}, "O2": {"Vzz_1e21_V_per_m2": -14.7, "asymmetry": 0.15, "isotope": "17O", "quadrupole_coupling_size_MHz": 9.1, "highest_NQR_line_MHz": 2.72}, "O3": {"Vzz_1e21_V_per_m2": -14.2, "asymmetry": 0.31, "isotope": "17O", "quadrupole_coupling_size_MHz": 8.8, "highest_NQR_line_MHz": 2.59}, "N1": {"Vzz_1e21_V_per_m2": -11.0, "asymmetry": 0.86, "Vzz_axis": "at 62° to the line to its nearest atom, an H", "isotope": "14N", "quadrupole_coupling_size_MHz": 5.41, "highest_NQR_line_MHz": 5.23}, "N2": {"Vzz_1e21_V_per_m2": -9.11, "asymmetry": 0.78, "Vzz_axis": "at 87° to the line to its nearest atom, an H", "isotope": "14N", "quadrupole_coupling_size_MHz": 4.5, "highest_NQR_line_MHz": 4.25}, "N3": {"Vzz_1e21_V_per_m2": -8.14, "asymmetry": 0.28, "Vzz_axis": "at 59° to its shortest bond (to C)", "isotope": "14N", "quadrupole_coupling_size_MHz": 4.03, "highest_NQR_line_MHz": 3.3}}}, "structure": {"cell": {"a": 6.649, "b": 7.024, "c": 12.278, "alpha": 105.99, "beta": 94.53, "gamma": 96.74}, "sites": [["C", "2i", 0.0435, 0.1464, 0.1675], ["C", "2i", 0.2073, 0.0469, 0.1065], ["C", "2i", 0.2098, 0.828, 0.1001], ["C", "2i", 0.2585, 0.3111, 0.7226], ["C", "2i", 0.2733, 0.7739, 0.4254], ["C", "2i", 0.3912, 0.753, 0.0414], ["C", "2i", 0.3846, 0.611, 0.6946], ["C", "2i", 0.4047, 0.5324, 0.0261], ["C", "2i", 0.416, 0.2207, 0.6727], ["C", "2i", 0.4373, 0.6684, 0.3688], ["C", "2i", 0.4538, 0.4678, 0.3571], ["H", "2i", 0.0409, 0.827, 0.615], ["H", "2i", 0.0667, 0.6029, 0.7898], ["H", "2i", 0.0706, 0.1622, 0.5059], ["H", "2i", 0.0677, 0.7375, 0.0534], ["H", "2i", 0.1529, 0.5192, 0.468], ["H", "2i", 0.1423, 0.2275, 0.7554], ["H", "2i", 0.1967, 0.0689, 0.0214], ["H", "2i", 0.2184, 0.8108, 0.1863], ["H", "2i", 0.2685, 0.4412, 0.9721], ["H", "2i", 0.3527, 0.1367, 0.1488], ["H", "2i", 0.345, 0.3702, 0.3859], ["H", "2i", 0.365, 0.7664, 0.7068], ["H", "2i", 0.3841, 0.7807, 0.9575], ["H", "2i", 0.4002, 0.5008, 0.1085], ["H", "2i", 0.4261, 0.0651, 0.6651], ["H", "2i", 0.4674, 0.1566, 0.9098], ["O", "2i", 0.0535, 0.3357, 0.1703], ["O", "2i", 0.0863, 0.9383, 0.789], ["O", "2i", 0.2545, 0.946, 0.4247], ["N", "2i", 0.0109, 0.2569, 0.4669], ["N", "2i", 0.1533, 0.6688, 0.4782], ["N", "2i", 0.2431, 0.5032, 0.733]], "relaxed_in": "r²SCAN+rVV10", "starting_structure": "a measured one from the Crystallography Open Database"}, "ground_state": {"method": "r²SCAN+rVV10", "program": "dft", "energy_above_hull_meV_per_atom": 169, "magnetic_order": "none"}, "notes_on_the_results": {"notes": ["By Löwdin's projections, N1's p orbital along the axis of Vzz holds 1.75 electrons, and the two across it 1.18 each on average; N2's p orbital along the axis of Vzz holds 1.61 electrons, and the two across it 1.18 each on average; N3's p orbital along the axis of Vzz holds 1.54 electrons, and the two across it 1.17 each on average. These counts move charge from anions to cations, so they compare only between sites with like neighbours, and to about 0.03 electron. In our tests such counts followed large changes of a gradient, but not always those of about 10%.", "Where the asymmetry is near 1, Vzz's sign and axis say little.", "The remaining notes are on the crystal's structure and ground state.", "Its volume ends 7% smaller than in the measured structure from which it began. The calculation leaves out thermal and zero-point expansion."]}, "run_times": {"this_property": ["r²SCAN+rVV10 single point with electric field gradients (66 atoms, 84 k-points): 23 s on 16 vCPUs (AMD EPYC).", "r²SCAN+rVV10 single point (66 atoms, 84 k-points): 45 s on 16 vCPUs (AMD EPYC).", "Together these used 18 vCPU-minutes."]}}